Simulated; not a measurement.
{"material": "amorphous Ge₃₁S₃₆Se₃₃", "nominal_atomic_percent": {"Ge": 31.0, "S": 36.0, "Se": 33.0}, "how_its_cells_were_made": "A learned potential (a NEP) cooled 6 melts of about 100 atoms (starting temperature 1200 K) at 0.7 K/ps, under 0.3 GPa, and another, PET-MAD, annealed them. VASP, in r²SCAN+rVV10 without spin, then relaxed each glass's atoms and volume at 0 K. The melts were cooled under a load, which was chosen to bring six trial glasses near their measured densities. So fast a quench leaves more disorder than a real glass has, and the composition may really crystallise or unmix.", "cell": "Number 5 of 6. One cell's values scatter about the glass's.", "atoms_in_the_cell": {"Ge": 31, "S": 36, "Se": 33}, "structure": {"method": "A learned potential's quench, last relaxed in r²SCAN+rVV10 by our DFT code.", "cubic_cell_side_angstrom": 14.593, "positions_angstrom": {"Ge": [[8.88, 8.27, 8.0], [8.93, 10.82, 5.72], [8.35, 8.36, 1.66], [9.86, 12.9, 3.8], [3.31, 1.85, 12.34], [2.86, 1.42, 9.01], [2.03, 6.44, 10.29], [12.46, 9.92, 13.52], [5.21, 4.81, 11.09], [1.15, 8.2, 12.64], [12.52, 5.09, 3.13], [12.07, 12.96, 12.11], [12.42, 14.34, 9.47], [11.96, 8.52, 1.5], [10.53, 3.02, 1.14], [11.97, 14.42, 0.82], [6.21, 10.89, 0.43], [14.19, 8.85, 4.65], [12.13, 3.17, 8.28], [4.76, 1.59, 6.76], [13.91, 8.04, 8.17], [4.23, 13.42, 13.73], [12.68, 1.71, 3.51], [2.98, 10.13, 0.23], [10.97, 6.34, 9.78], [3.42, 12.75, 7.28], [6.11, 6.12, 3.39], [11.16, 0.48, 6.46], [7.67, 4.89, 1.34], [7.59, 6.53, 10.61], [2.01, 9.7, 6.74]], "S": [[1.83, 2.35, 10.76], [8.14, 5.17, 3.53], [4.73, 3.51, 12.83], [12.4, 8.09, 9.86], [10.25, 2.11, 7.74], [3.66, 5.12, 9.51], [13.29, 13.4, 13.94], [9.81, 6.22, 7.92], [11.76, 7.84, 13.98], [3.74, 0.34, 0.73], [7.12, 4.43, 9.96], [4.96, 9.28, 14.2], [1.65, 8.35, 0.2], [11.76, 13.29, 7.64], [11.72, 1.79, 14.33], [9.42, 0.03, 5.19], [13.08, 1.26, 5.63], [9.62, 6.93, 11.47], [10.51, 2.1, 3.14], [2.14, 11.72, 5.78], [8.36, 10.28, 0.53], [13.66, 12.82, 10.54], [6.29, 2.73, 5.58], [10.88, 11.11, 12.44], [8.42, 3.02, 0.42], [13.39, 14.44, 2.52], [4.38, 14.58, 11.81], [0.44, 9.96, 8.34], [5.45, 5.01, 1.54], [1.61, 8.07, 5.26], [14.26, 10.73, 3.79], [12.78, 10.54, 1.06], [6.99, 8.11, 9.16], [11.24, 5.13, 1.29], [6.18, 4.58, 6.44], [10.26, 8.31, 2.91]], "Se": [[10.73, 0.04, 11.12], [4.86, 14.0, 5.84], [8.46, 11.54, 7.93], [8.33, 8.53, 5.74], [11.87, 4.26, 10.37], [0.81, 6.18, 8.25], [5.9, 6.73, 12.24], [2.06, 1.35, 14.29], [0.62, 5.94, 12.16], [2.57, 2.51, 6.9], [4.94, 12.02, 2.16], [14.3, 9.99, 12.05], [12.92, 4.84, 6.73], [11.21, 5.0, 5.11], [11.17, 11.3, 4.95], [13.78, 1.62, 8.97], [9.94, 13.36, 1.44], [6.4, 8.46, 3.0], [2.03, 13.81, 8.9], [2.82, 8.54, 11.01], [6.49, 12.74, 13.6], [3.06, 10.68, 2.52], [13.72, 7.18, 2.64], [2.42, 11.9, 13.34], [12.56, 8.19, 6.22], [4.32, 11.13, 8.79], [4.19, 9.18, 7.5], [5.24, 1.49, 9.08], [10.17, 10.13, 8.75], [4.72, 5.78, 5.29], [8.42, 6.7, 0.02], [7.73, 11.87, 3.98], [14.19, 3.44, 2.92]]}}, "density": {"method": "The volume that VASP's r²SCAN+rVV10 gave after the learned potential's quench.", "known_error": "It was about 4% under the measured density in 32 chalcogenide glasses and films.", "g_per_cm3": 3.21}, "thermal_conductivity": {"method": "Calculated by the harmonic theory of Allen and Feldman, in r²SCAN+rVV10 without spin, by our plane-wave PAW DFT code. That relaxed the cell's atoms again at its volume, to 0.003 eV/Å, and found its force constants by perturbation theory, at 300 eV and Γ. They were interpolated to 4×4×4 wavevectors, with the long-ranged forces of the Born charges. A mode's diffusivity sums its couplings to the others by the heat flux, and we gave that sum's delta function a Gaussian's standard deviation of 0.53 meV, which is four spacings of the lower half of the modes. The modes have Bose–Einstein statistics, and the structure is frozen at every temperature. Anharmonicity, the long free paths of sound waves, any electrons' heat and a film's interfaces are left out.", "known_error": "It usually reads low, and it failed its check on changes. For about 35 chalcogenide glasses and films at room temperature, it gave a median of about 0.75 of the measured value, and 0.6 to 1.15 for eight in ten. Most bulk selenides read about 0.7, as did Ge₂Sb₂Te₅, the best-measured film, while one laboratory's films and two Te-rich glasses mostly read high. It followed the changes among bulk Ge–Ga–Se glasses, but among like tellurides it did worse than assuming none. Other temperatures are unchecked, and many such glasses soften or crystallise below 600 K.", "at_300_k_w_per_m_k": 0.156, "along_x_y_and_z_at_300_k_w_per_m_k": [0.119, 0.183, 0.167], "by_temperature_w_per_m_k": {"100 K": 0.132, "150 K": 0.144, "200 K": 0.151, "250 K": 0.154, "300 K": 0.156, "400 K": 0.159, "500 K": 0.16, "600 K": 0.161}}, "dielectric_response": {"method": "Perturbation theory in r²SCAN+rVV10 by our DFT code, on one shifted k-point, with the ions' part from the harmonic modes at Γ. One soft mode can dominate that part in a cell.", "known_error": "These weren't checked against measurements, and defect levels in a quenched cell's gap can inflate them. In 99 chalcogenide cells the electronic constant was a median 6% above that of a method in VASP, and the static one 9%.", "electronic_dielectric_constant": 4.74, "static_dielectric_constant": 6.44, "mean_born_charges_e": {"Ge": 2.43, "S": -1.29, "Se": -0.88}}, "run_times": ["r²SCAN+rVV10 relaxation, perturbation theory with a field and Allen–Feldman sums in our DFT code (100 atoms): 1,074 s on 16 vCPUs (AMD EPYC)."]}